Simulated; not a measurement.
{"formula": "LaCrAsO", "space_group": "P4/nmm", "property": "magnetic moments under pressure", "method": {"name": "r²SCAN, from cells of slightly less and more volume with the shape and atoms relaxed, at 0 K", "program": "dft", "known_error": "In our tests of r²SCAN on three strongly magnetic metals, the net moment's fall with pressure was within 12% of the measured one in two of them, but three times too small in YFe₂, and in 29 crystals whose d ln m/d ln V was 1 or more, another meta-GGA found no magnetic order in half, and typically differed by a factor of two in the rest."}, "notes": ["The remaining notes are on the crystal's structure and ground state.", "r²SCAN can give a metal moments that are too large, or that the real one lacks, and can choose the wrong order."], "structure": {"origin_choice": 2, "cell": {"a": 4.076, "c": 9.102}, "sites": [["La", "2c", 0.25, 0.25, 0.3657], ["Cr", "2a", 0.75, 0.25, 0], ["As", "2c", 0.25, 0.25, 0.8349], ["O", "2b", 0.75, 0.25, 0.5]], "relaxed_in": "r²SCAN", "starting_structure": "a measured one from the Crystallography Open Database"}, "values": {"log_moment_slope_with_log_volume": 0.56, "hydrostatic_bulk_modulus_GPa": 77.5}, "ground_state": {"method": "r²SCAN", "program": "dft", "energy_above_hull_meV_per_atom": 0, "magnetic_order": "antiferromagnetic"}, "notes_on_the_results": {"notes": ["With 2% less and more volume (steps of 0.02 in ln V), and the shape and atoms relaxed, in the same magnetic order, the pressure changes by +1.63 and −1.47 GPa, which is a bulk modulus of 77.5 GPa. Each 1% of volume changes a by 0.25% and c by 0.49%.", "The integral of the spin density's size, which is 0.93 μB per atom, changes by −1.15% when squeezed and by +1.09% when stretched, so d ln m/d ln V is 0.56."]}, "run_times": {"this_property": ["r²SCAN relaxation in a fixed cell, 5 runs (16 atoms, 288 k-points, spin-polarised): from 17 s (1 step) to 30 s (3 steps) on 16 vCPUs (AMD EPYC), summing to 2.1 min."]}}